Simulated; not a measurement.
{"formula": "ScSn5", "space_group": "Cmmm", "property": "orbital make-up of the electronic states", "method": {"name": "r²SCAN, with Löwdin's projections of the states", "program": "our DFT code", "known_error": "In our tests on 61 crystals, our DFT code and VASP agreed within 0.05 eV on a centre and 1 point on a share nine times in ten, but another choice of orbitals often changes a share by 10 to 60% of itself, and typically moves a centre by 0.1 eV, or by 0.3 for an early metal's d and 0.7 for a metal's p."}, "notes": ["Our DFT code projects the states on free atoms' orbitals, made orthogonal by Löwdin's method, and our own script averages over energy, so counts and shares are approximate.", "A shell's centre is the mean energy of the middle 80% of its filled states, over all its element's atoms, and its marks are the means around their 10% and 90% points. Its count includes its share of the bonds, so a formally empty shell has one too.", "Energies are from the Fermi level, and states are counted down to −17 eV. A shell may have gaps between its marks, so its centre is a mean and needn't be a level. Weight in a distant band can pull a mark far out, and the centre too.", "Densities of states are of both spins, and are converged to about 5%, except beside narrow peaks and in dips. Those at the Fermi level are averaged over about 0.1 eV, so beside a steep edge they take in its tail.", "The rest of the states lies in shells that aren't named, such as most elements' outer s, or in no orbital, as between the atoms. Most metals' empty p shells aren't projected on, so their neighbours' counts and shares take in part of that weight.", "The d shell of Sc is wide enough to take in part of the neighbours' states, so its weight in the filled states and at the Fermi level can be too high.", "These states are calculated without spin–orbit coupling, which would split Sn 5p.", "The remaining notes are on the crystal's structure and ground state.", "r²SCAN puts grey tin, the reference for Sn, about 0.1 eV per atom too far below white tin, the metal (against the real difference in Mehl et al., arXiv:2010.07168). So a metal's formation energy can be about 0.1 eV too high for each Sn atom, as our fit to measured intermetallics also finds, with a wide scatter. That changes its energy above the hull only where elemental Sn is a competing phase."], "caution": "The crystal's structure or ground state is in some doubt; see the notes after the results.", "structure": {"cell": {"a": 4.325, "b": 15.777, "c": 4.504}, "sites": [["Sc", "2a", 0, 0, 0], ["Sn", "2c", 0.5, 0, 0.5], ["Sn", "4i", 0, 0.3486, 0], ["Sn", "4j", 0, 0.1644, 0.5]], "relaxed_in": "r²SCAN", "starting_structure": "a calculated one from the Alexandria database"}, "values": {"filled_shells": {"Sc 3d": {"electrons_per_atom": 1.9, "centre_eV": -1.82, "lower_mark_eV": -6.2, "upper_mark_eV": -0.2}, "Sn 5s": {"electrons_per_atom": 1.6, "centre_eV": -6.75, "lower_mark_eV": -10.0, "upper_mark_eV": -1.8}, "Sn 5p": {"electrons_per_atom": 2.5, "centre_eV": -3.23, "lower_mark_eV": -8.2, "upper_mark_eV": -0.6}}, "states_at_the_fermi_level_per_eV_per_atom": 0.59, "mean_states_per_eV_per_atom_in_ranges_from_the_fermi_level": {"−1.5 to 0 eV": 0.55, "−0.3 to 0 eV": 0.57, "0 to 0.3 eV": 0.62, "0 to 1.5 eV": 0.59}, "shares_at_the_fermi_level_percent": {"Sn 5p": 56, "Sc 3d": 27, "Sn 5s": 13, "the rest": 4}, "states_at_the_fermi_level_per_eV_per_atom_of_its_element": {"Sc 3d": 0.95, "Sn 5s": 0.093, "Sn 5p": 0.4}}, "ground_state": {"method": "r²SCAN", "program": "our DFT code", "energy_above_hull_meV_per_atom": 173, "magnetic_order": "none"}, "notes_on_the_results": {"notes": ["Within 1.5 eV of the Fermi level the density of states, per eV and atom and averaged over about 0.1 eV, is highest (0.92) at the upper end of that range. Within 1.5 eV of the Fermi level it is lowest (0.46) at +0.85 eV.", "The remaining notes are on the crystal's structure and ground state.", "Started from a learned potential's guess instead, DFT relaxes the crystal into another form, with space group Cmmm and 26.25 Å³ per atom, which is 9 meV per atom lower, and which the energy above the hull doesn't count."]}, "run_times": {"this_property": ["Our DFT code, r²SCAN single point with density of states (6 atoms, 648 k-points, 3,840-point k-mesh for the density of states): 17 s on 16 vCPUs (AMD EPYC)."]}}